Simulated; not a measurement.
{"formula": "Ca3Mg7Pd4", "space_group": "C2/m", "property": "plasma frequency and Fermi velocity", "method": {"name": "r²SCAN", "program": "The DFT code and BoltzTraP2 26.3.1", "known_error": "In our tests on 28 metals, its plasma frequencies missed the measured ones by 13% in the median and were mostly too high, most of all in the magnets Fe and FeSn, at 1.7 and 2.6 times the measured."}, "notes": ["BoltzTraP2 interpolated the bands from 10944 irreducible k-points. The sums over the Fermi surface are at 300 K, without spin–orbit coupling. The plasma frequency is Drude's, unscreened. All electrons are taken to have one mean free path λ, which isn't calculated. Correlations that make electrons heavier are left out."], "values": {"plasma_frequency_eV": 4.34, "rms_fermi_velocity_1e5_m_per_s": 6.13, "resistivity_times_mean_free_path_1e-16_ohm_m2": 17.4, "lowest_plasma_frequency_eV": 3.92, "highest_plasma_frequency_eV": 4.84, "resistivity_times_mean_free_path_along_best_axis_1e-16_ohm_m2": 14.3, "resistivity_times_mean_free_path_along_worst_axis_1e-16_ohm_m2": 20.9}, "structure": {"cell": {"a": 16.291, "b": 4.371, "c": 10.43, "beta": 124.47}, "sites": [["Ca", "2a", 0, 0, 0], ["Ca", "4i", 0.3074, 0, 0.2934], ["Mg", "2c", 0, 0, 0.5], ["Mg", "4i", 0.168, 0, 0.4254], ["Mg", "4i", 0.3154, 0, 0.9804], ["Mg", "4i", 0.4883, 0, 0.7142], ["Pd", "4i", 0.1071, 0, 0.8182], ["Pd", "4i", 0.3301, 0, 0.7283]], "relaxed_in": "r²SCAN", "starting_structure": "a calculated one from the Alexandria database"}, "ground_state": {"method": "r²SCAN", "program": "dft", "energy_above_hull_meV_per_atom": 27, "magnetic_order": "none"}, "notes_on_the_results": {"notes": ["The plasma frequency is 4.84 eV along b, 4.22 at 3° from the normal to the bc plane and 3.92 at 3° from c, with a root mean square of 4.34. On their own k-mesh, these sums have 0.42 states per eV and atom at the Fermi level.", "The resistivity times λ is 14.3 × 10⁻¹⁶ Ω m² along b, 18.3 at 3° from the normal to the bc plane and 20.9 at 3° from c, with a harmonic mean of 17.4."]}, "run_times": {"this_property": ["r²SCAN single point with band energies, 24 runs (14 atoms, 160 k-points): from 13 s (bands at 85 k-points) to 57 s (bands at 1,094 k-points) on 16 vCPUs (AMD EPYC), summing to 15 min.", "BoltzTraP2, band interpolation and Boltzmann transport, 4 runs (14 atoms, 9 bands): from 7 s (85 irreducible k-points) to 19 s (1,412 irreducible k-points) on 4 vCPUs (AMD EPYC), summing to 45 s.", "BoltzTraP2, band interpolation and Boltzmann transport, 2 runs (14 atoms, 9 bands): 51 s (3,989 irreducible k-points) and 6.7 min (10,944 irreducible k-points) on 32 vCPUs (AMD EPYC).", "Together these used 8.0 vCPU-hours."]}}